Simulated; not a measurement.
{"formula": "V6ZnAl", "space_group": "Amm2", "property": "magnetocrystalline anisotropy and orbital moments", "method": {"name": "r²SCAN with spin–orbit coupling, in the projected form, by second variation, summed by tetrahedra, without the spins' canting", "program": "dft", "known_error": "On 20 ferromagnetic metals in our tests, given their measured structures and orders, it had the measured easy direction for 16 and the anisotropy constant within a factor of two for 10, but another order can reverse its sign. r²SCAN has no unique form for spins that can tilt. On 60 random magnets with small cells, in the DFT code but with smearing, older PAW data and coarser k-meshes, the spin–orbit part in its multicollinear form, which we trust less, differed from the projected form's by a median of 21%, and had the other sign for 6."}, "notes": ["In the calculated order, spins are opposed in all of the V3–V3 pairs at 2.85 Å and in all of the V4–V4 pairs at 2.87 Å. An element's sites are numbered as they come in the structure. The real crystal's pattern can be another.", "The anisotropy is for 0 K, and includes the dipolar energy. We haven't tested the orbital moments against measurements.", "The remaining notes are on the crystal's structure and ground state.", "r²SCAN can give a metal moments that are too large, or that the real one lacks, and can choose the wrong order.", "r²SCAN's large moments on V made several metals' volumes over 5% too large in our tests."], "structure": {"cell": {"a": 4.276, "b": 5.962, "c": 8.775}, "sites": [["V", "2a", 0, 0, 0], ["V", "2b", 0.5, 0, 0.267], ["V", "4d", 0, 0.2608, 0.7492], ["V", "4e", 0.5, 0.2591, 0.5222], ["Zn", "2a", 0, 0, 0.4993], ["Al", "2b", 0.5, 0, 0.7733]], "relaxed_in": "r²SCAN", "starting_structure": "a calculated one from the Alexandria database"}, "values": {"anisotropy_constant_MJ_per_m3": 0.03, "anisotropy_energy_meV_per_magnetic_atom": 0.0052, "easy_axis": "c", "hard_axis": "a", "direction_is_clear_of_the_k_point_error": true, "orbital_moments_μB": {"spins along c": {"V3": -0.021, "V4": -0.025}, "spins along b": {"V3": -0.022, "V4": -0.022}}}, "ground_state": {"method": "r²SCAN", "program": "dft", "energy_above_hull_meV_per_atom": null, "magnetic_order": "antiferromagnetic"}, "notes_on_the_results": {"notes": ["Spin–orbit coupling is added to the collinear state by second variation. In r²SCAN the spin moments within atomic spheres are V3 ±1.60, V4 ±1.55 μB.", "The easiest direction is c. Spins along b cost 0.0052 meV per magnetic atom more, and along a, the hardest, 0.0135. The barrier between the first two is K = 0.0300 MJ/m³, to within about 0.0045 from the k-points and how they are summed.", "In meV per magnetic atom, the energy along b less that along c is made of +0.0042 from spin–orbit coupling in second variation with smearing, +0.0000 from removing the smearing and +0.0011 from the dipolar fields between the atoms (without a sample's shape). Half the change in each element's spin–orbit energy is V +0.0016, Zn +0.0025, Al +0.0001. That splits what two elements cause together equally between them, and would add up to the first part if second order were exact.", "Orbital moments are means over a site's atoms, projected on orthogonalised (Löwdin) atomic orbitals, in second variation, and positive where parallel to the atom's spin.", "The dipolar part is summed over the spin density of the run without spin–orbit coupling. It leaves out each atom's field on itself, taking an atom to be all the points that lie nearest to it. With touching spheres as the atoms, it would be +0.0014 meV per magnetic atom, in place of +0.0011.", "In its projected form, r²SCAN sees the spin density only along the direction that is being tested, so a tilt of the spins away from that direction has no exchange field. Symmetry lets the spins cant when they lie along some of these directions. The projected form leaves out the energy of that canting, which can exceed the whole anisotropy, and reverse its sign.", "The finest k-mesh has 1,728 points. The directions' energies are summed on it by tetrahedra, which have no smearing but converge more slowly with the k-mesh. The density, the spin and orbital moments and the elements' shares have a Gaussian smearing of 0.1 eV. The PAW data and the cutoff, of 429 eV, are the defaults of the DFT code.", "The remaining notes are on the crystal's structure and ground state.", "The energy above the hull isn't given."]}, "run_times": {"this_property": ["r²SCAN single point (16 atoms, 216 k-points, spin-polarised): 2.0 min on 8 vCPUs (Intel Xeon).", "NumPy and SciPy, dipolar sum over the spin density: 10 s on 8 vCPUs (Intel Xeon).", "r²SCAN single point with force-theorem magnetic anisotropy, continued from the converged state (16 atoms, 216 k-points, 1,728-point k-mesh for the non-self-consistent bands, spin-polarised): 14 min on 8 vCPUs (Intel Xeon).", "Together these used 2.1 vCPU-hours."]}}